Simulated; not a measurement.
{"property": "capture of carriers at a defect's level", "host": "α-quartz SiO₂", "formula": "SiO2", "space_group": "P3_221", "defect": "P on a site of Si next to P on a site of Si", "symbol": "P_Si–P_Si", "level": "(+1/0)", "series": ["Capture at the levels of P_Si–P_Si in α-quartz SiO₂", "Capture at the (+1/0) level of P_Si in α-quartz SiO₂, alone and with a neighbouring defect"], "method": "Every value is calculated by DFT, and not measured, in our plane-wave PAW DFT code. Each is under its method's name: the screened hybrid HSE06; DD-r²SCAN, which is r²SCAN with a share of 1/ε∞ = 0.417 of unscreened exact exchange; the middle-range hybrid HISS; or plain r²SCAN, whose gap is too narrow. The cell has 144 sites, on r²SCAN's lattice, with one mean-value k-point and smooth cutoffs centred on 510 eV (HSE06 and HISS) and 540 eV (DD-r²SCAN and r²SCAN). Each charge's start came from a search of many sites, shapes and spins in r²SCAN and HSE06, on an earlier build. HSE06 relaxed those starts. To find two states that a downhill path joins, one charge's structure is then given the other charge and relaxed. Each method relaxed both states at those spins, and followed each along the line through the minima, with closed shells kept unpolarised. Lower electronic states were searched for at both minima's structures, and not at the other points. The points take a looser SCF tolerance than the default, which moved a test's energy by under 0.2 meV. Where the carrier leaves its orbital on the defect, the difference of the two curves is extended as a straight line. Levels have Kumagai and Oba's correction (Phys. Rev. B 89, 195205), and count from that method's own band edges. The ions beyond the cell are added, as a second vibration that a point charge displaces, to the relaxation energies, Huang–Rhys factors, light, barriers and cross-sections. Cross-sections follow Alkauskas, Yan and Van de Walle (Phys. Rev. B 90, 075202), on each method's anharmonic curves. All take HSE06's electron–phonon coupling with the bands within 26 meV of the edge, uncorrected for the cell's charge, and a point charge's Sommerfeld factor at HSE06's harmonic mean mass. That analysis is by our own code. There is no spin–orbit coupling, dispersion term, vibrational entropy or narrowing of the gap by vibrations.", "lab_check": {"result": "This kind missed most of the marks that were set before it was compared with measurements. Only its levels passed. The figures are HSE06's, mostly for Si, Ge and GaN, and no gate oxide or silicon nitride was checked.", "levels": "Passed in HSE06 and DD-r²SCAN, and missed in the other two. 55 of 57 were found, and missed by 0.13 eV on average (10% of the gap), and by up to 0.67. DD-r²SCAN's missed by 0.13, HISS's by 0.18 and r²SCAN's by 0.28. Differences within a host missed by 0.14 eV, which is 90% of their mean size, though those over 0.2 eV had the right sign in 93% of pairs. The only three in oxides (Ga₂O₃ and ZnO) were all about 0.4 eV too shallow (34 to 71% of their depth). HSE06's gaps of GaN and AlN are 8% too narrow, and the other hybrids' 5 to 16% too wide. Oxides' gaps may be further off.", "relaxation_energies": "Missed. 20 were too large by 0.17 eV on average (53% of the measured mean), as an offset and not a factor, and the other hybrids' were larger still. In GaN about 0.07 eV of that comes from how the measured ones are defined. Changes within a host were good to 28%, and those over 0.1 eV had the right sign in 96% of pairs. Ten phonon energies were 37% too low, largely as they leave out the ions beyond the cell.", "light": "Missed. All 16 energies were too low, by 0.45 eV on average (17%; DD-r²SCAN's missed by 12% and HISS's by 11%) and by up to 1.3 in ZnO, though changes over 0.2 eV within a host all had the right sign. Ten widths in GaN were within 11% on average, but their order was unreliable.", "cross_sections": "Missed badly. 30 of 44 got a value. The 16 that release under three times their relaxation energy were off by a median factor of 10, and by up to 10⁵. The other 14 were off by a median factor of about 6,000, and by up to 10¹⁰ or more, nearly all too low, as were all 7 at attractive centres.", "barriers": "Missed. The cross-sections' own had a value for only 11, which missed by 0.02 eV on average, or as much as their size. Of the 16 classical barriers on the curves, 8 were under 0.1 eV, and the rest were 0.12 to 2.3 eV. So a high barrier or a small cross-section here doesn't show that the real capture is slow."}, "known_error": "A random sample, of 69 levels of 25 defects, was repeated in HSE06 in a cell about twice as large, at one k-point. In gaps over 2 eV the levels moved by 0.3% of the gap on average, the relaxation energies by 1.5% of their mean and the barriers by 5% of theirs. In narrower gaps those were 1.3%, 7% and 27%, the last mostly in a few cases. Cross-sections typically moved under twofold, but at worst by over 10⁵ (in Ge). By the later, fuller set of those repeats, about one in nine distances between the minima, and one in seven Huang–Rhys factors, moved by 10% or more. Searching 26 crossings in all coordinates changed their barriers by about 20% of their mean, and lowered 5 by over 0.1 eV. In a small cell, VASP's HSE06 repeated 172 sums of the two relaxation energies to 0.3% of their mean in the wider gaps, and to 0.5% in the narrower. In one more it ended in another electronic state, and was 55% higher. A barrier that rests on an extended curve is rough. Searching 61 defects again, with three times the random moves, found a lower state at 7 of their 183 stable charges (4%).", "definitions": "Q is the mass-weighted distance along the straight line from the higher charge's minimum (x = 0) to the lower's (x = 1). A charge's relaxation energy is its energy at the other's structure above its own minimum. Its phonon energy is from the cell's curvature along Q about that minimum, and its Huang–Rhys factor counts the phonons in its relaxation. A barrier on the curves is the least classical energy at which the two states meet, with the carrier at its band's edge. Tunnelling or a crossing off the line can make a real activation energy far lower, and a repulsive centre's field adds to it. Marcus's is (released − λ)²/4λ, for the mean relaxation energy λ, where the two are within twofold. A capture is inverted if it releases more than the final charge's relaxation energy. Light's energies are vertical ones, between the level and that band's edge. They're given where they lie in the gap and both charges keep the carrier on the defect, and don't show that it glows. A width is at half height, for a Gaussian. It takes one vibration along the line for all those in the cell, and so is narrower than they would give wherever soft and stiff ones both take part. A cross-section is for direct capture by many phonons alone, into one final structure, and is the coefficient over √(3kT/m), with the density-of-states mass. It leaves out capture through excited or hydrogen-like states, other vibrations, Auger capture and light, so a real one can be far larger. The carrier is taken to be in its band, though many oxides trap holes by themselves. A host's atom between the sites, with an empty site beside it, has sometimes just swung aside by about 1 Å, with its bonds whole. A small v is a vacancy.", "notes_with_values_in_HSE06_unless_they_name_another_method": ["Some of these results are doubtful; see the notes after them."], "band_gap_eV": {"HSE06": 7.82, "DD-r²SCAN": 10.58, "HISS": 8.97, "r²SCAN": 6.61}, "level_above_valence_band_eV": {"HSE06": 3.66, "DD-r²SCAN": 5.47, "HISS": 4.41, "r²SCAN": 2.87}, "distance_between_the_minima_u½Å": {"HSE06": 4.46, "DD-r²SCAN": 4.96, "HISS": 4.77, "r²SCAN": 4.26}, "longest_move_of_an_atom_Å": {"HSE06": 0.65, "DD-r²SCAN": 0.7, "HISS": 0.68, "r²SCAN": 0.62}, "part_of_each_relaxation_energy_from_ions_beyond_the_cell_eV": 0.33, "states": [{"charge": 1, "net_spin_μB": 1, "structure_in_HSE06": "One P lies on a 4-fold site of Si, with 4 O at 1.51 to 1.54 Å. One P lies on a 4-fold site of Si, with 4 O at 1.56 to 1.99 Å. Those two atoms are 3.10 Å apart.", "relaxation_energy_eV": {"HSE06": 2.01, "DD-r²SCAN": 2.23, "HISS": 2.19, "r²SCAN": 1.9}, "phonon_energy_meV": {"HSE06": 33, "DD-r²SCAN": 33, "HISS": 34, "r²SCAN": 33}, "Huang_Rhys_factor": {"HSE06": 54.0, "DD-r²SCAN": 60.0, "HISS": 58.0, "r²SCAN": 51.0}}, {"charge": 0, "net_spin_μB": 0, "structure_in_HSE06": "One O lies between the sites, with 2 P at 1.45 to 2.63 Å and 6 O at 2.45 to 3.12 Å. One P lies 0.37 Å from a 4-fold site of Si, with 4 O at 1.45 to 1.57 Å. One P lies 0.30 Å from a 4-fold site of Si, with 3 O at 1.61 to 1.64 Å. A 2-fold site of O is empty, 1.19 Å from the O, 1.78 Å from the P and 1.63 Å from the P.", "relaxation_energy_eV": {"HSE06": 2.44, "DD-r²SCAN": 2.73, "HISS": 2.69, "r²SCAN": 2.31}, "phonon_energy_meV": {"HSE06": 28, "DD-r²SCAN": 27, "HISS": 28, "r²SCAN": 29}, "Huang_Rhys_factor": {"HSE06": 78.0, "DD-r²SCAN": 91.0, "HISS": 88.0, "r²SCAN": 72.0}}], "electron_capture": {"reaction": "P_Si–P_Si(+1) + e⁻ → P_Si–P_Si(0)", "centre": "attractive", "energy_released_eV": {"HSE06": 4.16, "DD-r²SCAN": 5.11, "HISS": 4.57, "r²SCAN": 3.74}, "barrier_rests_on_an_extended_curve_in": "HSE06 and r²SCAN", "Marcus's_barrier_eV": {"HSE06": 0.42, "DD-r²SCAN": 0.7, "HISS": 0.46, "r²SCAN": 0.32}, "emitted_light_eV": {"HSE06": 1.72, "DD-r²SCAN": 2.39, "HISS": 1.87, "r²SCAN": 1.43}, "its_width_at_0_K_eV": {"HSE06": 0.77, "DD-r²SCAN": 0.79, "HISS": 0.8, "r²SCAN": 0.75}, "absorbed_light_that_frees_the_carrier_eV": {"HSE06": 6.16, "DD-r²SCAN": 7.34, "HISS": 6.75, "r²SCAN": 5.64}, "doubts_on_the_cross_section": "An attractive centre often captures much faster through its hydrogen-like states.", "direct_multiphonon_cross_section_at_300_K_cm²": {"HSE06": 6.6e-17, "DD-r²SCAN": 1.2e-19, "HISS": 2.9e-17, "r²SCAN": 7e-16}, "its_range_among_the_hybrids_in_decades": 2.7, "in_HSE06": {"coupling_eV_per_u½Å": 0.024, "coupling_taken_at": "P_Si–P_Si(0)", "Sommerfeld_factor_at_300_K": 25.0, "coefficient_at_300_K_cm³_per_s": 1.1e-09, "cross_section_cm²": {"150 K": 3e-17, "450 K": 1.7e-16}, "its_activation_energy_near_300_K_eV": 0.05}}, "hole_capture": {"reaction": "P_Si–P_Si(0) + h⁺ → P_Si–P_Si(+1)", "centre": "neutral", "energy_released_eV": {"HSE06": 3.66, "DD-r²SCAN": 5.47, "HISS": 4.41, "r²SCAN": 2.87}, "barrier_on_the_curves_eV": {"DD-r²SCAN": "over 2.5"}, "Marcus's_barrier_eV": {"HSE06": 0.23, "DD-r²SCAN": 0.9, "HISS": 0.4, "r²SCAN": 0.07}, "emitted_light_eV": {"HSE06": 1.66, "DD-r²SCAN": 3.24, "HISS": 2.22, "r²SCAN": 0.97}, "its_width_at_0_K_eV": {"HSE06": 0.63, "DD-r²SCAN": 0.63, "HISS": 0.63, "r²SCAN": 0.62}, "absorbed_light_that_frees_the_carrier_eV": {"HSE06": 6.11, "DD-r²SCAN": 8.19, "HISS": 7.1, "r²SCAN": 5.18}, "direct_multiphonon_cross_section_at_300_K_cm²": {"HSE06": 3.2e-20, "DD-r²SCAN": "under 1e-24", "HISS": 3.4e-23, "r²SCAN": 2.3e-17}, "in_HSE06": {"coupling_eV_per_u½Å": 0.0046, "coupling_taken_at": "P_Si–P_Si(+1)", "Sommerfeld_factor_at_300_K": 1.0, "coefficient_at_300_K_cm³_per_s": 1.8e-13, "cross_section_cm²": {"150 K": 1.1e-20, "450 K": 1e-19}, "its_activation_energy_near_300_K_eV": 0.06}}, "agreement_between_methods": {"the_level_lies": {"in the gap's lower half": "HSE06, HISS and r²SCAN", "in the gap's upper half": "DD-r²SCAN"}, "the_lower_barrier_on_the_curves_is": {"the electron's": "HSE06, DD-r²SCAN and HISS", "neither, within 0.05 eV or both too high": "r²SCAN"}, "the_electron's_capture_is": {"inverted": "HSE06, DD-r²SCAN, HISS and r²SCAN"}, "the_hole's_capture_is": {"inverted": "HSE06, DD-r²SCAN, HISS and r²SCAN"}, "range_of_λ_among_the_hybrids_as_percent_of_its_mean": 11}, "atoms_in_HSE06": {"orbital_that_takes_the_carrier": "By Löwdin's projections at x = 0.5 and one k-point, which can make like atoms differ, it has 53% on P2 (mostly p), 18% on O1 (mostly p) and 13% on O7 (mostly p), and 0% on the half of the atoms that is furthest from the defect.", "bonds_and_near_distances_that_change_most_Å_from_+1_to_0": ["O1–O7 3.45 → 4.17", "O1–P2 1.990 → 2.633", "O6–P2 1.559 → 1.621", "O5–P2 1.556 → 1.615", "O1–P1 1.506 → 1.454", "Si1–O5 1.657 → 1.613", "Si2–O6 1.653 → 1.616"], "columns": "atom | place at x = 0, in Å from the defect's middle | move to x = 1, in Å | moments at x = 0 and 1, in μB | Bader charges likewise", "nearest_atoms": ["O1 | 0.13 -0.80 -0.24 | 0.41 -0.44 -0.24 | 0.20 0.00 | -1.44 -1.53", "O2 | 1.55 -0.87 -2.24 | 0.29 0.20 -0.24 | 0.01 0.00 | -1.64 -1.64", "O3 | 2.44 0.27 -0.18 | 0.11 0.03 -0.09 | 0.00 0.00 | -1.64 -1.64", "O4 | 0.70 1.33 -1.51 | -0.06 -0.14 0.05 | 0.00 0.00 | -1.63 -1.64", "O5 | -1.65 -1.33 1.57 | -0.18 0.06 -0.02 | 0.03 0.00 | -1.62 -1.64", "O6 | -2.21 0.43 -0.11 | -0.03 0.07 0.01 | 0.04 0.00 | -1.63 -1.63", "O7 | -1.44 1.09 2.19 | -0.10 0.05 0.05 | 0.16 0.00 | -1.58 -1.62", "Si1 | -2.60 -2.08 2.69 | -0.06 0.02 -0.01 | 0.01 0.00 | 3.35 3.35", "Si2 | -3.66 0.12 -0.83 | 0.02 0.03 0.03 | 0.01 0.00 | 3.35 3.35"]}, "curves_in_HSE06": {"columns": "x | Q in u½Å | the cell's energy in eV above its own minimum, of P_Si–P_Si(+1) | of P_Si–P_Si(0). Brackets mark a point that the curve leaves out, as one charge's electrons are changing their state there or before it, and a dash one that wasn't obtained.", "points": ["-0.82 | -3.65 | 2.641 | (6.664)", "-0.64 | -2.84 | 1.445 | (5.517)", "-0.45 | -2.00 | 0.638 | (4.448)", "-0.25 | -1.11 | 0.177 | 3.361", "0.00 | 0.00 | 0.000 | 2.110", "0.17 | 0.74 | 0.065 | 1.423", "0.33 | 1.49 | 0.243 | 0.883", "0.50 | 2.23 | 0.507 | 0.482", "0.67 | 2.97 | 0.841 | 0.209", "0.83 | 3.72 | 1.232 | 0.052", "1.00 | 4.46 | 1.675 | 0.000", "1.27 | 5.68 | 2.515 | 0.139", "1.57 | 6.99 | 3.594 | 0.612", "1.85 | 8.24 | 4.832 | 1.420", "2.13 | 9.49 | (6.277) | 2.620"]}, "host_crystal": {"primitive_cell_Å": ["4.9192 0.0000 0.0000", "-2.4596 4.2602 0.0000", "0.0000 0.0000 5.4160"], "supercell_matrix": [[-2, 1, 0], [-2, -3, 0], [2, 1, 2]], "nearest_image_Å": 13, "means_over_directions_in_r²SCAN": {"optical_permittivity": 2.4, "static_permittivity": 4.5, "mean_longitudinal_optical_phonon_meV": 124}, "masses_of_one_band_and_valley_in_HSE06": {"electron": {"density_of_states": 0.49, "harmonic_mean": 0.49}, "hole": {"density_of_states": 4.2, "harmonic_mean": 3.0}}}, "notes_on_the_results": {"notes_with_values_in_HSE06_unless_they_name_another_method": ["P_Si–P_Si(+1) is never the lowest charge (a negative U), by at least 0.54 eV: +2 and 0 are equal at 4.22 eV from the valence band's edge.", "In HSE06, DD-r²SCAN, HISS and r²SCAN an atom moves by over 0.6 Å, so one straight vibration describes the change only roughly.", "In DD-r²SCAN the bound on the hole's barrier holds only on this straight line. Two parabolas with the mean relaxation energy would cross at under half that height, so a bent path may be far lower.", "A level that involves a strongly relaxed state can depend on the cell. "]}, "run_times": ["HSE06 relaxation and search for lower electronic states in our DFT code, 3 runs (144 atoms): 17 to 26 s each on one H100.", "HSE06 in our DFT code: both charges' relaxations, the points of both curves, and the searches for lower electronic states (144 atoms): 137 s on one H100.", "HSE06 relaxation of the perfect supercell, and band edges in the primitive cell, in our DFT code (144 atoms): 15 s on one H200.", "HSE06 electron–phonon couplings with the band edges in our DFT code (144 atoms): 114 s on one H100.", "DD-r²SCAN in our DFT code: both charges' relaxations, the points of both curves, and the searches for lower electronic states (144 atoms): 211 s on one H100.", "DD-r²SCAN relaxation of the perfect supercell, and band edges in the primitive cell, in our DFT code (144 atoms): 14 s on one H200.", "HISS in our DFT code: both charges' relaxations, the points of both curves, and the searches for lower electronic states (144 atoms): 191 s on one H100.", "HISS relaxation of the perfect supercell, and band edges in the primitive cell, in our DFT code (144 atoms): 24 s on one H200.", "r²SCAN in our DFT code: both charges' relaxations, the points of both curves, and the searches for lower electronic states (144 atoms): 623 s on 32 vCPUs (AMD EPYC 9755).", "r²SCAN relaxation of the perfect supercell, and band edges in the primitive cell, in our DFT code (144 atoms): 10 s on 32 vCPUs (AMD EPYC)."]}